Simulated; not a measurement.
{"formula": "TiNbAs2", "space_group": "P-3m1", "property": "plasma frequency and Fermi velocity", "method": {"name": "r²SCAN", "program": "The DFT code and BoltzTraP2 26.3.1", "known_error": "In our tests on 28 metals, its plasma frequencies missed the measured ones by 13% in the median and were mostly too high, most of all in the magnets Fe and FeSn, at 1.7 and 2.6 times the measured."}, "notes": ["BoltzTraP2 interpolated the bands from 8931 irreducible k-points. The sums over the Fermi surface are at 300 K, without spin–orbit coupling. The plasma frequency is Drude's, unscreened. All electrons are taken to have one mean free path λ, which isn't calculated. Correlations that make electrons heavier are left out.", "These are the figures of the magnetic order that is given, and can change much with that order.", "The remaining notes are on the crystal's structure and ground state.", "r²SCAN can give a metal moments that are too large, or that the real one lacks, and can choose the wrong order."], "caution": "The crystal's structure or ground state is in some doubt; see the notes after the results.", "structure": {"cell": {"a": 3.546, "c": 6.526}, "sites": [["Ti", "1a", 0, 0, 0], ["Nb", "1b", 0, 0, 0.5], ["As", "2d", "1/3", "2/3", 0.2454]], "relaxed_in": "r²SCAN", "starting_structure": "a calculated one from the Alexandria database"}, "values": {"plasma_frequency_eV": 2.25, "rms_fermi_velocity_1e5_m_per_s": 2.81, "resistivity_times_mean_free_path_1e-16_ohm_m2": 30.7, "lowest_plasma_frequency_eV": 1.42, "highest_plasma_frequency_eV": 2.56, "resistivity_times_mean_free_path_along_best_axis_1e-16_ohm_m2": 24.5, "resistivity_times_mean_free_path_along_worst_axis_1e-16_ohm_m2": 62.4}, "ground_state": {"method": "r²SCAN", "program": "dft", "energy_above_hull_meV_per_atom": 83, "magnetic_order": "antiferromagnetic", "kind_of_order_is_decided_in_this_method": false}, "notes_on_the_results": {"notes": ["The plasma frequency is 2.56 eV in the ab plane and 1.42 along c, with a root mean square of 2.25. On their own k-mesh, these sums have 0.43 states per eV and atom at the Fermi level.", "The resistivity times λ is 24.5 × 10⁻¹⁶ Ω m² in the ab plane and 62.4 along c, with a harmonic mean of 30.7.", "The remaining notes are on the crystal's structure and ground state.", "The magnetic order is undecided, since the lowest states are too close to rank with confidence."]}, "run_times": {"this_property": ["r²SCAN single point with band energies, 22 runs (8 atoms, 648 k-points, spin-polarised): from 31 s (bands at 146 k-points) to 56 s (bands at 893 k-points) on 16 vCPUs (AMD EPYC), summing to 15 min.", "BoltzTraP2, band interpolation and Boltzmann transport, 4 runs (8 atoms, 18 bands): from 5 s (146 irreducible k-points) to 45 s (2,965 irreducible k-points) on 4 vCPUs (Intel Xeon), summing to 66 s.", "BoltzTraP2, band interpolation and Boltzmann transport (8 atoms, 18 bands, 8,931 irreducible k-points): 3.9 min on 32 vCPUs (AMD EPYC).", "Together these used 6.1 vCPU-hours."]}}